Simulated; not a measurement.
{"material": "amorphous SiO₂/largely crystalline HfO₂ with an oxide layer of 75% Tc and 25% Ge", "family": "dipole layers between amorphous silica and largely crystalline hafnia", "design": {"dopant": "Ge", "codopant": "Tc", "share": 75}, "added_cations_1e14_per_cm2": {"Ge": 1.81, "Tc": 5.44}, "method": "Learned potentials made this structure. NEP89 quenched the two films, and PET-MAD relaxed them, and then, with every mass set to 25 u, melted the middle of the stack at 5000 K, held it at 3200 K for 4.5 ps, cooled it to 1400 K in 9 ps and then to 100 K, and relaxed it. r²SCAN at 500 eV (PAW, Γ point, dipole correction) then relaxed it for up to 12 steps, towards 0.12 eV/Å. Atoms tagged 0 stayed where the potentials put them, and those tagged 2 moved as one body. The undoped stacks' and crystalline oxides' values were calculated beforehand in the DFT code, with the same PAW files. A threshold shift is the vacuum step of a blank, which is the same stack with a layer of HfO₂, less this stack's. In trials with Tc alone, no chain of bonds joined the silica to the hafnia in 8 of 11 cells. The shift of such a cell is that of two separate faces with the oxide between them, and not of a bonded gate stack.", "check_against_measurements": "This method missed its check: for six elements, differences between mean shifts were 0.32 V off, where 0.25 was allowed and predicting no change gives 0.44. That supports a large change's direction, and not its size. The other quantities are unchecked. No measured shift was compared for Ge. No measured shift was compared for Tc.", "limits": "There is no silicon channel, gate metal or fixed charge, and the layer was put at the interface by hand. The potentials have no explicit long-range electrostatics. PET-MAD's energies favour large dipoles more than r²SCAN's do, so it probably exaggerates differences between layers. The slab's free faces can set its gap. The melt's height is fixed by an assumed volume for each oxide, which the added thickness mostly repeats.", "note": "This is one small glass. Its step scatters from glass to glass by 0.6 to 1.2 V, depending on the layer, so only the mean of many is a prediction. A state's shares are as the DFT code divides it among the atoms, and another division would give other shares.", "zero_of_the_shifts": "The blank only adds HfO₂ to HfO₂, which should shift nothing, yet its vacuum step lies 0.26 ± 0.05 V from that of the stack with no layer, for an unknown cause. So the zero of these shifts is unsure by about that much, and those from the blank were mostly more negative than the measured ones.", "r2SCAN": {"vacuum_step_hafnia_less_silica_eV": -2.674, "slab_gap_eV": 2.56, "highest_filled_state_shares": {"O": 0.96, "Si": 0.04, "Hf": 0.0, "Ge": 0.0, "Tc": 0.0}, "lowest_empty_state_shares": {"O": 0.49, "Si": 0.0, "Hf": 0.04, "Ge": 0.0, "Tc": 0.47}, "threshold_shift_V": 0.675, "largest_force_left_eV_per_angstrom": 1.593, "dopants": {"Ge": {"effective_coordination_number": 3.96, "oxygen_bond_angstrom": 1.75, "share_of_its_oxygens_on_Si": 0.0, "share_of_its_oxygens_on_Hf": 1.0}, "Tc": {"effective_coordination_number": 3.85, "oxygen_bond_angstrom": 1.707, "share_of_its_oxygens_on_Si": 0.0, "share_of_its_oxygens_on_Hf": 0.42}}, "Si_O_Si_bridges": 48, "oxygens_on_one_Si": 0, "O_O_bonds": 0}, "HSE06_on_that_structure": {"vacuum_step_hafnia_less_silica_eV": -2.779, "slab_gap_eV": 3.708}, "structure_from_the_learned_potentials": {"cell_angstrom": [10.5, 10.5, 32.0], "elements": "O O O O Si O O Si O O O Si O O Si O O Si O O O O O O O O O O Si O Si O Si O O Si O Si O O O O Si O Si O O Si O O Si Si Si O O Si O O O O O Si Si O Si Si O Si Si Si O O O O O O O O O O O Hf Hf O Hf Hf O O O O O O O O O O O O O Hf O Hf O Hf O O O Hf O O O O Hf O O O O O Hf O Hf O Hf Hf Hf Hf Hf Hf Hf Hf O O O Hf Hf O O Hf O O O Hf O Hf O O O O O O O O O O Ge Tc O O Ge O O Tc O O Tc O O Tc O O O O O Tc O Tc O", "tags": "101111010100111100110011010010011000100010010101010101110000000101001001112111112221212111222121222222121211122211112212112111112122122222221112111111111111111111111111111111111", "positions_angstrom": [[1.312, 1.931, 10.144], [8.316, 8.392, 5.658], [4.847, 3.971, 11.919], [1.318, 0.364, 12.27], [1.446, 1.905, 11.778], [8.778, 4.712, 12.413], [6.318, 6.711, 5.479], [4.432, 2.397, 11.793], [1.421, 1.264, 5.733], [6.616, 0.602, 10.349], [6.534, 1.057, 6.158], [5.37, 5.598, 6.171], [4.533, 9.417, 10.561], [4.398, 5.067, 9.712], [8.54, 8.872, 11.717], [0.211, 2.83, 12.3], [9.181, 1.003, 5.799], [1.27, 0.757, 9.03], [7.739, 10.105, 12.447], [8.168, 2.149, 11.93], [0.269, 9.429, 5.934], [5.67, 9.144, 5.966], [8.135, 7.429, 12.361], [3.302, 7.44, 9.335], [2.613, 5.385, 7.774], [6.67, 5.619, 11.124], [7.86, 4.992, 8.335], [8.038, 2.604, 7.516], [5.079, 5.382, 11.147], [3.978, 0.631, 5.934], [2.709, 4.539, 6.39], [9.115, 6.174, 10.278], [3.662, 8.048, 10.812], [3.137, 3.019, 6.687], [5.168, 0.045, 8.231], [8.206, 8.943, 8.558], [1.151, 9.863, 9.833], [0.126, 0.5, 6.317], [1.202, 4.577, 5.798], [2.591, 0.856, 8.103], [2.893, 2.394, 12.336], [9.595, 8.329, 7.98], [6.825, 8.054, 6.24], [4.423, 6.826, 11.614], [2.78, 1.459, 6.602], [4.304, 1.62, 10.335], [8.992, 4.563, 5.996], [8.166, 5.997, 11.602], [10.44, 6.802, 6.005], [5.648, 1.551, 12.554], [10.389, 5.257, 6.478], [1.104, 9.496, 11.425], [3.793, 6.082, 8.615], [10.146, 8.962, 11.833], [9.402, 3.618, 10.103], [7.047, 0.984, 11.87], [3.939, 5.173, 5.502], [8.042, 10.459, 7.993], [7.034, 8.044, 7.869], [0.086, 0.824, 7.929], [4.993, 6.322, 7.572], [9.786, 8.22, 6.364], [7.77, 4.099, 6.986], [8.14, 8.879, 10.146], [9.235, 4.966, 9.205], [5.109, 0.274, 9.831], [6.305, 4.276, 6.327], [5.329, 0.082, 6.608], [9.27, 3.316, 11.706], [7.97, 1.132, 6.881], [10.423, 5.112, 8.113], [2.313, 8.435, 11.63], [5.241, 9.279, 20.989], [9.376, 3.613, 22.885], [5.721, 7.013, 26.467], [0.238, 9.023, 20.4], [4.416, 3.328, 22.982], [9.873, 9.784, 15.74], [6.925, 0.206, 22.7], [1.055, 1.264, 20.855], [8.483, 1.762, 24.704], [1.763, 8.759, 26.093], [4.35, 0.01, 24.994], [4.639, 7.312, 22.796], [9.597, 3.512, 24.993], [5.557, 1.749, 22.27], [5.762, 5.256, 24.51], [3.09, 2.338, 15.644], [2.363, 10.303, 15.946], [3.836, 7.317, 19.986], [8.163, 7.008, 26.519], [2.911, 0.01, 26.517], [3.234, 5.26, 24.705], [3.801, 1.628, 21.008], [0.47, 7.012, 26.465], [1.564, 3.21, 22.398], [5.721, 3.509, 26.468], [0.513, 8.758, 24.508], [2.911, 3.509, 26.521], [1.763, 5.259, 26.093], [8.162, 0.009, 26.517], [7.015, 8.758, 26.094], [1.117, 4.617, 16.698], [1.764, 1.757, 26.093], [4.959, 9.479, 17.989], [0.511, 5.26, 24.507], [8.777, 1.656, 20.924], [8.731, 5.317, 22.092], [1.118, 7.836, 16.973], [3.234, 1.761, 24.704], [8.485, 8.759, 24.704], [8.483, 5.261, 24.703], [10.432, 3.036, 21.103], [0.439, 0.215, 18.256], [0.472, 3.33, 19.149], [2.842, 9.793, 19.922], [8.162, 3.511, 26.52], [5.761, 1.752, 24.511], [6.439, 8.521, 22.373], [0.511, 1.751, 24.509], [7.383, 2.936, 19.766], [8.314, 1.857, 18.362], [7.014, 1.758, 26.095], [0.171, 8.636, 22.321], [9.395, 0.746, 17.099], [5.297, 5.09, 22.196], [2.44, 1.366, 22.469], [1.74, 5.309, 22.574], [4.348, 3.511, 24.997], [4.498, 0.47, 19.406], [2.911, 7.009, 26.518], [5.762, 8.757, 24.51], [4.214, 0.174, 22.954], [9.6, 0.01, 24.992], [7.014, 5.259, 26.095], [3.234, 8.76, 24.704], [0.471, 3.512, 26.463], [4.349, 7.012, 24.994], [5.721, 0.011, 26.466], [0.47, 0.01, 26.465], [5.767, 10.315, 15.413], [3.362, 8.635, 21.716], [8.699, 4.267, 20.358], [9.6, 7.01, 24.992], [5.598, 1.527, 17.649], [9.632, 6.975, 22.897], [0.24, 5.166, 21.327], [10.2, 6.029, 18.592], [6.907, 3.922, 17.847], [1.895, 9.897, 22.438], [4.514, 6.017, 17.517], [9.8, 10.469, 22.883], [0.84, 7.821, 14.234], [6.648, 3.496, 21.826], [8.434, 0.185, 21.803], [6.188, 9.33, 16.706], [6.372, 7.305, 18.963], [5.514, 4.922, 20.029], [1.15, 10.344, 19.779], [7.758, 9.843, 17.299], [1.833, 7.358, 22.287], [0.04, 8.093, 15.692], [6.977, 6.456, 22.095], [2.387, 5.393, 19.028], [6.61, 2.606, 16.721], [5.665, 3.287, 15.535], [0.494, 1.87, 16.318], [4.981, 6.365, 19.085], [2.992, 1.351, 18.203], [3.423, 5.244, 21.68], [9.262, 7.003, 15.827], [7.941, 1.878, 15.83], [6.245, 7.772, 16.119], [0.913, 4.892, 18.348], [8.248, 8.963, 21.431], [2.168, 1.331, 16.597], [6.14, 1.367, 20.27]]}, "structure_after_r2SCAN": {"cell_angstrom": [10.5, 10.5, 32.0], "elements": "O O O O Si O O Si O O O Si O O Si O O Si O O O O O O O O O O Si O Si O Si O O Si O Si O O O O Si O Si O O Si O O Si Si Si O O Si O O O O O Si Si O Si Si O Si Si Si O O O O O O O O O O O Hf Hf O Hf Hf O O O O O O O O O O O O O Hf O Hf O Hf O O O Hf O O O O Hf O O O O O Hf O Hf O Hf Hf Hf Hf Hf Hf Hf Hf O O O Hf Hf O O Hf O O O Hf O Hf O O O O O O O O O O Ge Tc O O Ge O O Tc O O Tc O O Tc O O O O O Tc O Tc O", "tags": "101111010100111100110011010010011000100010010101010101110000000101001001112111112221212111222121222222121211122211112212112111112122122222221112111111111111111111111111111111111", "positions_angstrom": [[1.318, 1.923, 10.147], [8.316, 8.392, 5.658], [4.863, 3.965, 11.911], [1.31, 0.365, 12.274], [1.452, 1.907, 11.776], [8.759, 4.692, 12.402], [6.318, 6.711, 5.479], [4.446, 2.392, 11.775], [1.421, 1.264, 5.733], [6.622, 0.577, 10.333], [6.534, 1.057, 6.158], [5.37, 5.598, 6.171], [4.52, 9.422, 10.562], [4.391, 5.071, 9.718], [8.544, 8.861, 11.713], [0.218, 2.833, 12.291], [9.181, 1.003, 5.799], [1.27, 0.757, 9.03], [7.742, 10.092, 12.443], [8.185, 2.126, 11.897], [0.269, 9.429, 5.934], [5.67, 9.144, 5.966], [8.144, 7.416, 12.364], [3.305, 7.436, 9.346], [2.613, 5.385, 7.774], [6.672, 5.624, 11.097], [7.86, 4.992, 8.335], [8.038, 2.604, 7.516], [5.083, 5.384, 11.146], [3.978, 0.631, 5.934], [2.709, 4.539, 6.39], [9.123, 6.17, 10.283], [3.663, 8.047, 10.82], [3.137, 3.019, 6.687], [5.168, 0.045, 8.231], [8.206, 8.943, 8.558], [1.156, 9.864, 9.836], [0.126, 0.5, 6.317], [1.202, 4.577, 5.798], [2.591, 0.856, 8.103], [2.909, 2.377, 12.324], [9.595, 8.329, 7.98], [6.825, 8.054, 6.24], [4.436, 6.832, 11.621], [2.78, 1.459, 6.602], [4.32, 1.627, 10.316], [8.992, 4.563, 5.996], [8.164, 5.984, 11.597], [10.44, 6.802, 6.005], [5.658, 1.525, 12.519], [10.389, 5.257, 6.478], [1.108, 9.496, 11.422], [3.793, 6.082, 8.615], [10.149, 8.958, 11.828], [9.407, 3.616, 10.096], [7.062, 0.967, 11.843], [3.939, 5.173, 5.502], [8.042, 10.459, 7.993], [7.034, 8.044, 7.869], [0.086, 0.824, 7.929], [4.993, 6.322, 7.572], [9.786, 8.22, 6.364], [7.77, 4.099, 6.986], [8.142, 8.869, 10.147], [9.235, 4.966, 9.205], [5.109, 0.269, 9.825], [6.305, 4.276, 6.327], [5.329, 0.082, 6.608], [9.276, 3.309, 11.694], [7.97, 1.132, 6.881], [10.423, 5.112, 8.113], [2.315, 8.437, 11.647], [4.581, 8.081, 20.638], [8.728, 2.374, 22.535], [5.048, 5.765, 26.112], [-0.44, 7.837, 20.058], [3.744, 2.079, 22.626], [9.69, 8.971, 15.202], [6.275, -1.012, 22.296], [0.444, 0.072, 20.496], [7.81, 0.513, 24.35], [1.09, 7.51, 25.738], [3.677, -1.238, 24.639], [3.982, 6.102, 22.448], [8.924, 2.264, 24.639], [4.946, 0.554, 21.904], [5.089, 4.008, 24.156], [2.948, 1.616, 15.39], [2.275, 9.483, 15.242], [3.223, 6.126, 19.663], [7.49, 5.76, 26.164], [2.238, -1.239, 26.163], [2.561, 4.012, 24.35], [3.207, 0.369, 20.69], [-0.203, 5.763, 26.11], [0.907, 2.004, 22.061], [5.048, 2.261, 26.114], [-0.16, 7.51, 24.153], [2.238, 2.261, 26.166], [1.09, 4.011, 25.738], [7.489, -1.239, 26.162], [6.342, 7.51, 25.739], [0.181, 3.643, 16.344], [1.09, 0.509, 25.738], [4.737, 8.593, 17.568], [-0.162, 4.012, 24.152], [8.159, 0.39, 20.519], [8.066, 4.06, 21.742], [0.595, 6.904, 16.602], [2.561, 0.512, 24.35], [7.812, 7.51, 24.349], [7.81, 4.012, 24.348], [9.796, 1.826, 20.715], [-0.139, -0.885, 17.922], [-0.112, 2.28, 18.811], [2.169, 8.564, 19.606], [7.489, 2.263, 26.166], [5.088, 0.503, 24.156], [5.787, 7.273, 22.029], [-0.162, 0.502, 24.154], [6.801, 1.682, 19.287], [7.826, 0.747, 17.893], [6.341, 0.509, 25.74], [-0.502, 7.399, 21.964], [9.102, -0.154, 16.596], [4.629, 3.851, 21.829], [1.806, 0.171, 22.108], [1.065, 4.09, 22.226], [3.675, 2.262, 24.642], [3.932, -0.935, 19.179], [2.238, 5.761, 26.164], [5.089, 7.509, 24.156], [3.54, -1.113, 22.603], [8.927, -1.238, 24.637], [6.341, 4.011, 25.74], [2.561, 7.511, 24.349], [-0.202, 2.263, 26.108], [3.676, 5.763, 24.639], [5.048, -1.238, 26.112], [-0.203, -1.238, 26.11], [5.346, 8.846, 14.773], [2.688, 7.462, 21.449], [8.055, 2.981, 20.04], [8.927, 5.762, 24.637], [5.446, 0.575, 16.419], [8.957, 5.739, 22.552], [-0.434, 3.961, 20.986], [9.179, 4.888, 18.266], [6.383, 2.866, 17.579], [1.199, 8.71, 22.103], [3.986, 4.939, 17.19], [9.113, 9.218, 22.532], [0.571, 6.843, 13.862], [5.98, 2.272, 21.475], [7.793, -1.071, 21.401], [5.894, 8.248, 16.225], [5.818, 6.198, 18.799], [4.834, 3.762, 19.684], [0.488, 9.139, 19.429], [7.456, 8.916, 16.613], [1.175, 6.158, 21.961], [-0.316, 7.214, 15.228], [6.313, 5.22, 21.792], [1.405, 4.66, 18.6], [6.469, 1.852, 16.119], [5.753, 2.801, 14.979], [0.397, 0.873, 16.083], [4.427, 5.253, 18.771], [2.748, 0.131, 17.778], [2.754, 4.022, 21.345], [8.803, 6.253, 15.274], [7.997, 1.292, 15.395], [6.022, 6.605, 16.055], [0.022, 3.911, 17.999], [7.586, 7.695, 21.077], [2.087, 0.389, 16.132], [5.505, 0.181, 19.821]]}, "run_times": ["melt and quench of 2 cells with the learned potential PET-MAD, 64 runs (177 atoms): 2,318 to 9,558 s each on 4 vCPUs (AMD EPYC, Intel Xeon).", "r²SCAN relaxation, 124 runs (177 atoms): 171 to 2,116 s each on 16 vCPUs (AMD EPYC, Intel Xeon).", "HSE06 single point, 3 runs (177 atoms): 938 to 993 s each on 16 vCPUs (AMD EPYC)."]}